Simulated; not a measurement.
{"formula": "Ba5SrO6", "space_group": "C2/m", "property": "barrier to an ion's migration", "of": {"ion": "O", "charge": -2, "mechanism": "vacancy", "path": "the easiest"}, "method": {"name": "r²SCAN in a supercell, on paths from nudged elastic bands in the learned potential PET-MAD", "program": "The DFT code, with UPET 0.3.1 and ASE 3.30 for the paths", "known_error": "For doubly charged ions in crystals without moments we have compared only four barriers with measurements, which plain r²SCAN missed by 0.1 to 0.3 eV, three of them too low."}, "notes": ["The barrier is the least energy, above the lowest form of one isolated vacancy, at which the hops that were found join into an endless path. The energy to make the vacancy, its binding to other defects, and zero-point motion are left out.", "The supercell has 60 atoms and repeats every 11.0 Å, with the crystal's lattice held. The vacancy is made by removing O²⁻, against a uniform background charge, so no polaron goes with it.", "The potential's own figures come from structures that the learned potential PET-MAD relaxed and DFT didn't. The potential was trained on r²SCAN, and has no notion of charge.", "The limiting hop is that of DFT's path, and needn't be the one that sets the potential's own barrier.", "An element's sites are numbered in the order in which the structure lists them.", "The search follows a limited number of forms and hops, and can miss a lower path.", "Fixed settings of the search for hops, unless a run says otherwise: BFGS relaxes the defect's forms to 0.015 eV/Å or for 150 steps, whichever comes first. Each hop is first relaxed halfway along, in up to 5 of the roomiest ways past the atoms in between. Only hops that may bear on a barrier, and a few more, get a band, by one of those ways. Another way gets one only if its middle lies below that band's top, so a lower way can be missed. A band starts with 5 to 9 images between its ends, and has springs of 1 eV/Å² and the improved tangent. FIRE moves it to 0.3 eV/Å or for 25 steps, and then, with its top image climbing and looser limits for the others, to 0.04 eV/Å or for 80 steps. A band that passes a resting place is split there. A top image that hasn't settled is then moved on its own, by BFGS. A hop is given up if its ends relax to other places, if over 0.12 eV/Å is left on its top image, or if an atom jumps over 2.2 Å between images. In a larger cell BFGS relaxes each form and saddle to 0.01 eV/Å or for 110 steps, with a saddle kept from moving along its unstable mode, or along its band if none is found. It counts as lost there if its fastest atom's distance to one of its 4 nearest neighbours changes by over 0.3 Å. Any band still running 120 minutes into the search is stopped, and so is any relaxation at 180 minutes.", "Fixed settings of the denser bands in PET-MAD: up to 12 hops that still have no saddle, and may decide the easiest path or the barrier that was asked for, get such bands from two starts, and keep the lower. Those have 7 to 35 images between their ends, whatever number the run has set, and springs of 5 eV/Å². FIRE moves them whole for up to 250 steps, and only then do their top images climb, by BFGS. They are given up 220 minutes into the search, and in this potential the search's other two limits on time are 180 minutes longer than usual.", "Fixed settings of DFT's correction of a hop: it takes up to 10 quasi-Newton steps, which start from the potential's force constants and move no atom over 0.2 Å. They end once the next is predicted to change the energy by under 0.02 eV, or 0.06 after the last that is allowed, and that change is added. A saddle whose first forces reach 0.15 eV/Å (rms) is also tested by a step off it, if any step is left.", "The remaining notes are on the crystal's structure and ground state.", "The gap in r²SCAN is typically 20 to 30% too narrow, by our tests."], "caution": "Some of these results are doubtful; see the notes after them.", "values": {"barrier_eV": 0.89, "path_crosses_the_crystal": "along b", "hops_calculated_in_DFT": [{"between": "O2 and O2", "length_Å": 3.99, "saddle_above_the_lowest_form_eV": 0.84}, {"between": "O2 and O1", "length_Å": 3.77, "saddle_above_the_lowest_form_eV": 0.89}, {"between": "O2 and O1", "length_Å": 3.73, "direction": "in the ab plane", "saddle_above_the_lowest_form_eV": 0.91}, {"between": "O2 and O1", "length_Å": 3.91, "saddle_above_the_lowest_form_eV": 0.99}, {"between": "O2 and O2", "length_Å": 3.73, "direction": "along b", "saddle_above_the_lowest_form_eV": 0.99}, {"between": "O2 and O2", "length_Å": 3.76, "direction": "along [101]", "saddle_above_the_lowest_form_eV": 1.02}, {"between": "O2 and O2", "length_Å": 3.96, "direction": "in the ab plane", "saddle_above_the_lowest_form_eV": 1.02}, {"between": "O2 and O2", "length_Å": 3.99, "direction": "along [101]", "saddle_above_the_lowest_form_eV": 1.05}, {"between": "O2 and O1", "length_Å": 3.95, "direction": "in the ab plane", "saddle_above_the_lowest_form_eV": 1.1}], "energy_above_the_lowest_form_eV": {"O2": 0.0, "O1": 0.04}, "neighbours_of_the_moving_ion": {"at_the_limiting_saddle": "1 Sr at 2.31 Å and 1 Ba at 2.40 Å", "nearest_other_atom_there": "Ba at 2.83 Å", "nearest_Sr_there_had_they_not_moved": "1.94 Å", "nearest_Sr_when_it_is_on_its_lattice_site": "1 at 2.65 Å"}, "by_the_learned_potential_alone": {"barrier_without_size_correction_eV": 1.09, "energies_along_the_limiting_hop_without_size_correction_eV": [0.0, 0.2, 0.61, 0.97, 1.11, 1.01, 0.67, 0.25, 0.05], "limiting_hop_bows_by_Å": 0.5}}, "structure": {"cell": {"a": 6.717, "b": 11.636, "c": 6.706, "beta": 109.49}, "sites": [["Ba", "2a", 0, 0, 0], ["Ba", "4g", 0, 0.3355, 0], ["Ba", "4h", 0, 0.1672, 0.5], ["Sr", "2d", 0, 0.5, 0.5], ["O", "4i", 0.2611, 0, 0.7452], ["O", "8j", 0.2415, 0.3398, 0.7439]], "relaxed_in": "r²SCAN", "starting_structure": "a calculated one from the Alexandria database"}, "ground_state": {"method": "r²SCAN", "program": "dft", "energy_above_hull_meV_per_atom": 13, "magnetic_order": "none"}, "notes_on_the_results": {"notes": ["As the potential relaxes it in this supercell, without DFT, the vacancy is lowest at O2. It is 0.05 eV higher at O1.", "The barrier isn't corrected for the strain between the defect and its periodic copies, which is often worth 0.1 eV. The potential's correction, from a cell of 300 atoms (17.8 Å), wasn't applied, since its energies shift there against each other by up to 0.23 eV, which is more than strain would explain, so the cell's size may matter more than usual. With the larger cell's energies, the potential's own barrier would go from 1.09 to 1.01 eV. No elastic band was run there, and its forms and saddles were only relaxed again, so one of them may have turned into another. By a sum over point charges, the charge's interaction with its copies makes the barrier too high by about 0.6 eV divided by the static permittivity, which wasn't calculated.", "On the potential's vacancy and saddle, r²SCAN found forces of 0.11 eV/Å (rms). Relaxing them in r²SCAN moved atoms by up to 0.07 Å. That took 1 step for the vacancy and 1 step for the saddle.", "Of 21 candidate hops, the potential has a finished band for 13. With no correction for the cell's size, it has the limiting hop's top at 1.11 eV. The lowest hops that this calculation left to the potential are one from O2 to O1, of 3.96 Å along b, with its top at 1.39 eV; one from O2 to O2, of 3.92 Å, at 1.43 eV; one from O1 to O1, of 3.83 Å along [101], at 1.57 eV. Those with no finished band include one from O2 to O1, of 5.56 Å, whose roughly relaxed middle lies at 3.77 eV.", "Joining hops into one network in all three directions takes 0.99 eV, by a calculation that rests partly on structures which only the potential relaxed.", "In the supercell the potential has 1.23 eV for the saddle that limits its own easiest path, and on the same structures, with no atom moved, a second potential, PET-OMat, has 1.45 eV."]}, "run_times": {"this_property": ["The learned potential PET-MAD, relaxations and nudged elastic bands for a vacancy's hops, then single points of the smaller cell in PET-OMat (59 atoms, at least 13 paths, minima and saddles relaxed again with 299 atoms): 6.5 min on 16 vCPUs (AMD EPYC).", "The learned potential PET-MAD, finite-difference Hessian to precondition DFT's steps, 11 runs (59 atoms): 36 to 65 s each on 4 vCPUs (AMD EPYC), summing to 9.1 min.", "r²SCAN single point, 22 runs (59 atoms, 1 k-point, charged cell): 18 to 61 s each on 4 vCPUs (Intel Xeon), summing to 13 min.", "Together these used 3.2 vCPU-hours."]}}